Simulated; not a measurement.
{"formula": "UPt", "space_group": "Cmcm", "property": "altermagnetism and spin splitting", "method": {"name": "r²SCAN", "program": "dft", "known_error": "Its classing of a given order agreed with a second analysis for all 137 antiferromagnets in our tests, so it is as sure as the calculated order and structure."}, "notes": ["These values belong to the calculated collinear order, which may well not be the real one, and another order would have others.", "The values leave out spin–orbit coupling.", "The remaining notes are on the crystal's structure and ground state.", "A partly filled 5f shell has several states in r²SCAN, and a calculation can end in one that is up to 0.1 eV per atom above the lowest, with another gap and another ranking of the magnetic orders. In our tests, r²SCAN's volumes for metals with moments on uranium ran from 4% too small to 7% too large. An order of the 5f electrons can distort a crystal far more here than it really does: in our tests it strained a cubic one by 3.5%.", "The moments on uranium are the spins alone, without the orbital moment, which opposes the spin and is usually as large or larger. The real moments on uranium, and their order, may be quite different, and in many such metals they vanish.", "DFT can miss strong correlation in the 5f bands of uranium, so the real states at the Fermi level may be quite different.", "r²SCAN can give a metal moments that are too large, or that the real one lacks, and can choose the wrong order."], "structure": {"cell": {"a": 3.941, "b": 10.724, "c": 4.334}, "sites": [["U", "4c", 0, 0.1339, 0.25], ["Pt", "4c", 0, 0.4037, 0.25]], "relaxed_in": "r²SCAN", "starting_structure": "a calculated one from the Materials Project"}, "values": {"is_altermagnet": false, "largest_spin_moment_within_a_sphere_μB": 2.29, "best_other_order_less_best_altermagnet_meV_per_magnetic_atom": -27}, "ground_state": {"method": "r²SCAN", "program": "dft", "energy_above_hull_meV_per_atom": 0, "magnetic_order": "antiferromagnetic"}, "notes_on_the_results": {"notes": ["In the calculated order, spins are parallel out to 3.60 Å, and opposed in all of the U–U pairs at 3.84 Å and in none at 3.94 Å. The real crystal's pattern can be another.", "It isn't an altermagnet, since a translation takes one spin's atoms to the other's, which makes the two spins' bands the same at every k-point. Of the orders that were searched, the best altermagnet lies 27 meV per U higher. That compares the best order of each sort on the structure and k-points of the search's rougher runs, and so leaves out what each gains by relaxing.", "The remaining notes are on the crystal's structure and ground state.", "The crystal's relaxation began in space group P2_1 with 16 atoms in the primitive cell, and ended within 0.03 Å of the higher symmetry of space group Cmcm."]}}